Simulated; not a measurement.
{"fragment": "SiH3F", "formula": "SiH3F", "face": "CsCl-type RuSi(110)", "about": "Part of a network of reactions for the thermal atomic layer deposition of RuSi on itself. The slab was cut from the crystal at rev-vdW-DF2's lattice (a = 2.931 Å), and is 6.3 Å thick, with its lowest 50% of atoms held and Ru and Si outermost. In rev-vdW-DF2 it had the lowest surface energy of 8 endings of 5 low-index faces that aren't polar, each in its smallest cell, at chemical potentials midway between those of the film's equilibria with its two neighbouring solids. In rev-vdW-DF2's tests of this slab with Cl, CO and an adatom, a finer k-mesh than the energies' moved an energy of adsorption by up to 0.03 eV (1.5%), a wider cell (where the site was the same) by 0.02 eV (1.1%), and more held layers by 0.04 eV (2.2%), where the percentages are of those energies' mean size. The film is taken to be this form of the crystal, though it may grow in another, or be amorphous.", "method": "Plane-wave PAW DFT. rev-vdW-DF2 made the structures and vibrations, from starts that learned potentials proposed, and r²SCAN+rVV10, optB88-vdW and RPBE are single points on those structures. optB88-vdW is close kin to rev-vdW-DF2, so their agreement shows little, and RPBE has no dispersion, so it binds large fragments too weakly. A star marks what is adsorbed. Each fragment is alone in its cell on a clean face, where a film that grows is crowded and rough. Energies are electronic, with no zero-point energy unless they say so. The slab is Ru32Si32, with its lowest 32 atoms held, in a cell of 0.97 nm² by 22.5 Å, with a dipole correction. Its k-mesh is 2×2 shifted for structures and 3×3 for energies, which are extrapolated from a Gaussian smearing of 0.2 eV. Each energy had a search for lower electronic states. rev-vdW-DF2's also tested for a magnet, and the other methods have spin only where it found one. Free molecules and solids were relaxed in rev-vdW-DF2 too, in cells and meshes of their own, and each method has one cutoff for them and the slab. Atoms count as bonded within 1.22 times the sum of their covalent radii plus 0.1 Å, and hollows of different stacking aren't told apart. Wavenumbers are with the slab held still, so by the reduced mass the stretch of a bond to one of its atoms is too low, by up to about half where that atom is much the lighter.", "search": "The learned potential PET-MAD relaxed 40 starts, which were made by bringing the free molecule down onto the face, and as that could put its centre on the slab, 24 more that were docked. It then tried 16 changes to the lowest. Another learned potential relaxed 96 more starts. DFT relaxed 2 of the proposed structures.", "known_errors": ["Against 9 binding energies of H, O and small molecules on Ru, Rh and Ir, derived from measurements, the mean absolute error was 0.33 eV (29% of the mean size) in rev-vdW-DF2, 0.49 (43%) in r²SCAN+rVV10, 0.33 (29%) in optB88-vdW and 0.29 (25%) in RPBE. In rev-vdW-DF2, all of them were too strong. RPBE's error is mostly that of NH₃ and two alkanes, which it binds too weakly or not at all. In rev-vdW-DF2, 7 differences between them of over 0.2 eV (0.61 on average) were 25% off, and 100% had the right sign. So rev-vdW-DF2 missed our pass mark (0.2 eV and 25%, with differences under 50% off and 85% right in sign). Trends between faces are barely tested. No measured case had a halogen, a precursor or a large ligand, or was on Mo or a compound.", "A random 75 early fragments were searched again, about three times as hard and from another seed. In rev-vdW-DF2 that found a state over 0.1 eV lower (3% of a mean formation energy) in 6 of them, by at most 0.8 eV. The larger ones among them had had about 50 to 65 starts on PET-MAD, where later ones have 112."], "first_starts_that_became_something_else_on_PET-MAD": {"SiH2F* + H*": 17}, "adsorption_energy_eV": {"reaction": "SiH3F(g) → SiH3F*", "rev-vdW-DF2": -1.67, "r²SCAN+rVV10": -1.92, "optB88-vdW": -1.48, "RPBE": -1.03, "range": "0.89 eV, 58% of their mean size (0.44 eV without RPBE)", "signs": "agree"}, "formation_energy_eV": {"reaction": "HF(g) + SiH4(g) → SiH3F* + H2(g)", "rev-vdW-DF2": -2.77, "r²SCAN+rVV10": -3.07, "optB88-vdW": -2.64, "RPBE": -2.01, "range": "1.06 eV, 40% of their mean size (0.43 eV without RPBE)", "signs": "agree"}, "desorption": {"about": "Whole, by detailed balance with an ideal gas, assuming that every collision sticks with no barrier, on 15 sites a nm². It may react sooner. The adsorbate's atoms vibrate harmonically on a rigid slab, with imaginary modes and those under 50 cm⁻¹ raised to that, which understates the entropy of what is loosely bound.", "°C": [200, 300, 400], "rev-vdW-DF2_zero_point_change_on_adsorbing_eV": -0.01, "free_energy_of_adsorption_at_10_Pa_eV": {"rev-vdW-DF2": [-0.47, -0.22, 0.03], "r²SCAN+rVV10": [-0.72, -0.47, -0.22], "optB88-vdW": [-0.28, -0.03, 0.22], "RPBE": [0.18, 0.42, 0.67]}, "log10_rate_constant_per_s": {"rev-vdW-DF2": [-0.9, 2.1, 4.2], "r²SCAN+rVV10": [-3.6, -0.1, 2.3], "optB88-vdW": [1.1, 3.8, 5.6], "RPBE": [5.9, 7.7, 9.0], "range": [9.5, 7.8, 6.7], "range_without_RPBE": [4.7, 3.9, 3.3]}}, "in_rev-vdW-DF2": {"bonded": "Si to 2 Ru; H to 1 Ru (×2)", "bonds_to_the_slab_Å": {"Si2–Ru(s)": [2.43, 2.43], "H3–Ru(s)": [1.68], "H5–Ru(s)": [1.68]}, "own_bonds_Å": {"F1–Si2": 1.62, "Si2–H3": 1.82, "Si2–H4": 1.49, "Si2–H5": 1.82}, "bader_charge_e": 0.05, "bader_charges_e": {"F1": -0.86, "Si2": 2.18, "H3": -0.31, "H4": -0.64, "H5": -0.31}, "work_function_eV": {"clean": 5.14, "with_it": 5.19}, "d_band_centre_of_the_bonded_atoms_when_clean_eV": -1.33, "largest_move_of_a_slab_atom_Å": 0.19, "wavenumbers_cm-1": "76 115 195 231 320 406 421 663 804 809 844 871 1744 1754 2169", "structure_Å": "F1 0.00 0.00 2.94; Si2 -1.07 0.75 1.97; H3 -2.10 -0.71 1.69; H4 -2.01 1.42 2.91; H5 -0.02 2.22 1.69; Ru(s) -1.87 -0.48 0.04; Ru(s) -0.17 1.92 0.04"}, "doubts": ["Some of these results are doubtful; see the notes after them."], "notes_on_the_results": {"doubts": ["In DFT 1 of its 2 starts didn't stay whole, and the lowest of those became SiH2F* + H*, so this minimum may be a high and short-lived one, whose energy is no guide to how strongly the face binds it."]}, "run_times": ["a search for a fragment's poses with the learned potential PET-MAD (69 atoms): 247 s on 16 vCPUs (AMD EPYC).", "relaxations with a learned potential, and not DFT (69 atoms): 17 s on one shared H100.", "rev-vdW-DF2 relaxation of a slab, 3 runs (64 to 69 atoms): 22 to 130 s each on 16 vCPUs (AMD EPYC, Intel Xeon).", "rev-vdW-DF2 single point on a slab, with a search for lower electronic states, 3 runs (64 to 69 atoms): 13 to 137 s each on 16 vCPUs (AMD EPYC).", "r²SCAN+rVV10 single point on a slab, with a search for lower electronic states, 2 runs (64 to 69 atoms): 57 to 63 s each on 16 vCPUs (AMD EPYC).", "optB88-vdW single point on a slab, with a search for lower electronic states, 2 runs (64 to 69 atoms): 25 to 26 s each on 16 vCPUs (AMD EPYC).", "RPBE single point on a slab, with a search for lower electronic states, 2 runs (64 to 69 atoms): 15 to 129 s each on 16 vCPUs (AMD EPYC, Intel Xeon).", "rev-vdW-DF2 force constants of an adsorbate by finite differences in the DFT code (69 atoms): 265 s on 16 vCPUs (AMD EPYC)."]}